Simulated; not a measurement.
{"formula": "Zr2Pt3Si4", "space_group": "Cmce", "property": "optical response and colour of a metal", "method": {"name": "r²SCAN", "program": "dft", "known_error": "In our tests on 21 metals, its reflectance near 633 nm missed the measured one by 4 percentage points in the median, but by 19 to 28 in copper, TiN and AuAl₂, and in an earlier test by 38 in VN."}, "notes": ["The spectrum is that of independent particles, without local fields or spin–orbit coupling. The free electrons' damping isn't calculated, but taken as 0.1 eV. The transitions between bands are smeared by 0.1 eV, and their lifetimes, which would smooth peaks and dips, are left out.", "A reflectance is a flat surface's at normal incidence, and the colour is that of its mirror reflection in daylight. They and ε are means over polarisations. The film is free-standing and has that mean ε, and the sunlight is AM1.5G. The sphere is far smaller than the wavelength, and a value for a range is a mean over photon energy.", "The lowest plasmon is taken as the first energy at which ε₁ rises through zero with an ε₂ under 2, or under 5 if that zero is sharp. The strongest peak of energy loss can lie far higher. Over 8 eV ε₁ often grazes zero, so the plasmon can be many eV wide, and another zero could have counted. Its energy hasn't been tested against measurement."], "values": {"unscreened_plasma_energy_of_free_electrons_eV": 2.69, "least_unscreened_plasma_energy_over_polarisations_eV": 1.86, "polarisation_of_plasmon_and_onset": "along c", "lowest_plasmon_eV": 20.03, "interband_onset_eV": null, "reflectance_percent": {"450 nm": 46, "550 nm": 49, "633 nm": 53, "650 nm": 53}, "permittivity_at_633_nm": {"ε1": 5.9, "ε2": 23}, "interband_ε2": {"0.5 eV": 42, "0.75 eV": 32, "1 eV": 28, "1.25 eV": 26, "1.5 eV": 24, "2 eV": 22, "3 eV": 15, "5 eV": 11}, "colour_CIELAB": {"L*": 76, "a*": 0, "b*": 3, "C*": 3}, "sunlight_absorbed_by_an_opaque_piece_percent": 48, "daylight_through_a_10_nm_film_percent": 22, "width_of_hyperbolic_range_eV": 0.0, "absorption_of_a_small_sphere_in_water_um2_per_um3": {"400 to 700 nm": 12, "700 to 1350 nm": 4.0}, "mean_interband_ε2_from_800_to_2500_nm": 29}, "structure": {"cell": {"a": 5.467, "b": 14.323, "c": 7.184}, "sites": [["Zr", "8f", 0, 0.098, 0.4055], ["Pt", "4a", 0, 0, 0], ["Pt", "8e", 0.25, 0.2711, 0.25], ["Si", "8e", 0.25, 0.439, 0.25], ["Si", "8f", 0, 0.1782, 0.028]], "relaxed_in": "r²SCAN", "starting_structure": "a guess, made by putting other elements into another crystal's structure, and relaxing or resizing it with learned potentials"}, "ground_state": {"method": "r²SCAN", "program": "dft", "energy_above_hull_meV_per_atom": 79, "magnetic_order": "none"}, "notes_on_the_results": {"notes": ["The free electrons' plasma energy is 2.69 eV (2.8 along a, 1.9 along b and 3.2 along c). The plasmon is given for light polarised along c, where the crystal conducts best. That polarisation's ε₁ first rises through zero at 0.44 eV, but with an ε₂ of 50 that is too damped to count as a plasmon. The lowest zero that is sharp, or has little loss, is the plasmon at 20.03 eV.", "For light polarised along c, the ε₂ of the transitions between bands is already over 1 at 0.3 eV, the lowest energy that is looked at, so no onset is given. A clear window, in which it stays under 1 just above the plasmon, is looked for only where the plasmon lies under 5 eV.", "At 633 nm, depending on the polarisation, it reflects 51% along a, 54% along b and 54% along c, a contrast of 3 points.", "The absorption of a small sphere of it in water has no strong, clear peak between 0.5 and 5 eV, but rises to 42 μm² per μm³ by 5 eV. The sphere's plasmon needs ε₁ near −3.5 and a small ε₂.", "From 4.89 eV to 6.72 eV, ε₁ is negative for one polarisation and positive for another, and that is the widest of several such stretches. But to count as hyperbolic it has to be larger in size than ε₂ in both, and no such range is 0.05 eV wide. Within that stretch it comes nearest at 5.91 eV, where ε is 0.77 + 9.8i along a, 1.9 + 10i along b and −1.7 + 9.3i along c."]}, "run_times": {"this_property": ["r²SCAN single point with independent-particle optics (18 atoms, 216 k-points, 108-point k-mesh for the optics, 231 bands, k·p interpolation between the k-points): 56 s on 16 vCPUs (Intel Xeon)."]}}